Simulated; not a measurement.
{"formula": "InGa7O12", "space_group": "P-1", "property": "point defect", "of": {"defect": "In on Ga's site", "site": ["Ga", "2i", 0.2801, 0.0402, 0.0355]}, "method": {"name": "HSE06 supercell at one k-point, with the atoms held where r²SCAN left them after a search in PBEsol, and corrected for its size", "program": "VASP 6.6.1, with our DFT code for the band gap and the permittivities, and pydefect 0.10.1 for the correction", "known_error": "This sort of defect wasn't checked systematically, but donors' levels deeper than 0.1 eV were 0.3 eV from measured ones on average, and anion vacancies' 0.5 eV."}, "notes": ["An electron that might trap itself beside it wasn't sought.", "The remaining notes are on the crystal's structure and ground state.", "The gap in r²SCAN is typically 20 to 30% too narrow, by our tests."], "caution": "Some of these results are doubtful; see the notes after them.", "values": {"stable_charges": null, "transition_levels": null}, "structure": {"cell": {"a": 7.648, "b": 7.747, "c": 8.508, "alpha": 72.23, "beta": 75.52, "gamma": 67.08}, "sites": [["In", "2i", 0.0227, 0.2895, 0.2882], ["Ga", "2i", 0.0923, 0.0959, 0.7071], ["Ga", "2i", 0.1645, 0.6662, 0.0469], ["Ga", "2i", 0.2274, 0.4593, 0.4589], ["Ga", "2i", 0.2801, 0.0402, 0.0355], ["Ga", "2i", 0.3498, 0.8414, 0.4509], ["Ga", "2i", 0.4175, 0.4071, 0.7948], ["Ga", "2i", 0.4774, 0.2107, 0.2099], ["O", "2i", 0.0352, 0.3173, 0.536], ["O", "2i", 0.0561, 0.2724, 0.0384], ["O", "2i", 0.1259, 0.8711, 0.1334], ["O", "2i", 0.1369, 0.8988, 0.6093], ["O", "2i", 0.2163, 0.4606, 0.6877], ["O", "2i", 0.2259, 0.4456, 0.2201], ["O", "2i", 0.3023, 0.0197, 0.8104], ["O", "2i", 0.3021, 0.0537, 0.2687], ["O", "2i", 0.3708, 0.6182, 0.8786], ["O", "2i", 0.3724, 0.6361, 0.3702], ["O", "2i", 0.4452, 0.2248, 0.4411], ["O", "2i", 0.4649, 0.1912, 0.973]], "relaxed_in": "r²SCAN", "starting_structure": "an ordered model of a disordered alloy, made by putting other elements into a structure from the Materials Project or the Crystallography Open Database and relaxing it with the learned potential PET-OMat"}, "ground_state": {"method": "r²SCAN", "program": "our DFT code", "energy_above_hull_meV_per_atom": 7, "magnetic_order": "none"}, "notes_on_the_results": {"notes": ["Charges from +2 to −2 were calculated, in a supercell of 120 atoms whose images lie 9.9 Å apart. There, at one mean-value k-point, away from Γ, VASP relaxed 17 defect structures with PBEsol, and then, with r²SCAN, the best at each charge that the defect held. A relaxation stops, often at its first step in the second functional, once it is predicted to gain under 4 meV more in the first or 8 meV in the second, and that gain is counted. One that runs out of steps may have up to 50 meV left. The size correction (after Kumagai and Oba) uses a static permittivity of 9.9 to 12.3 by axis. Of three sites it is on the one that is lowest at a charge of 0, by 0.51 and 0.52 eV in PBEsol. Its other charges were started only there, and on another site its levels may differ. Of the seven sites that Ga has, only three were calculated.", "VASP then ran HSE06 on two of the defect's structures and on the perfect cell, with the atoms held. Those are the states that were stable in r²SCAN or might become so, and the hybrid hasn't tested any other charge. The valence-band top is the perfect cell's highest level, moved by r²SCAN's step from its k-point to the true top, and the gap of 3.9 eV is HSE06's by our DFT code.", "Its levels in HSE06 aren't settled, since the study in r²SCAN, with self-interaction taken out, traps a hole on it, and the hybrid binds it less than that study does, and by under 0.6 eV if at all, on a structure from that study.", "Counting from the valence-band top, the study from r²SCAN's energies, in the same gap, has (+1/0) at 0.73 eV. That study's energy at a charge of +1 isn't plain r²SCAN's, whose self-interaction tends to spread a carrier. The trapped hole's energy is taken from its orbital, as calculated in the same structure without that carrier. Not all of that study's levels are settled.", "These further numbers aren't settled. By HSE06's own states, at +1 and 0, (+1/0) lies 0.29 eV above the valence-band top."]}, "run_times": {"this_property": ["Our DFT code, r²SCAN single point (40 atoms, 3×3×3 k-mesh): 18 s on 4 vCPUs (Intel Xeon 6975P-C).", "Our DFT code, HSE06 single point (40 atoms, 3×3×3 k-mesh): 2.3 min on 32 vCPUs (AMD EPYC).", "Our DFT code, r²SCAN single point with band energies (40 atoms, 48 k-points, bands at 4 k-points): 41 s on 4 vCPUs (Intel Xeon 6975P-C).", "Our DFT code, r²SCAN DFPT Γ-point phonons, permittivity and Born charges with their ground state (40 atoms, 48 k-points, further k-points of its own for the field's response): 7.9 min on 16 vCPUs (AMD EPYC).", "pydefect, finite-size charge corrections, 20 runs: 2 to 5 s each on 4 vCPUs, summing to 54 s.", "Its runs, timed or not, include those on the perfect crystal, and the semilocal search for the defect's structures."]}}